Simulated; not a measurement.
{"formula": "CsNO3", "space_group": "Pmmn", "property": "orbital make-up of the electronic states", "method": {"name": "r²SCAN, with Löwdin's projections of the states", "program": "our DFT code", "known_error": "In our tests on 61 crystals, our DFT code and VASP agreed within 0.05 eV on a centre and 1 point on a share nine times in ten, but another choice of orbitals often changes a share by 10 to 60% of itself, and typically moves a centre by 0.1 eV, or by 0.3 for an early metal's d and 0.7 for a metal's p."}, "notes": ["Our DFT code projects the states on free atoms' orbitals, made orthogonal by Löwdin's method, and our own script averages over energy, so counts and shares are approximate.", "A shell's centre is the mean energy of the middle 80% of its filled states, over all its element's atoms, and its marks are the means around their 10% and 90% points. Its count includes its share of the bonds, so a formally empty shell has one too.", "What a shell has below the lowest energy that is counted, as in the 2s bands of N, O and F, is left out, so its count can be short.", "Energies are from the valence-band top, and states are counted down to −12 eV, or −17 for Cs 5p. A shell may have gaps between its marks, so its centre is a mean and needn't be a level. Weight in a distant band can pull a mark far out, and the centre too.", "The shares of the highest filled and the lowest empty state are means over any states that are degenerate with them. Those within 0.3 eV can differ, since a flatter band nearby can outweigh that state.", "The rest of the states lies in shells that aren't named, such as most elements' outer s, or in no orbital, as between the atoms. Most metals' empty p shells aren't projected on, so their neighbours' counts and shares take in part of that weight.", "The empty d shell of Cs isn't projected on, so the other atoms' shares take in part of that weight.", "These states are calculated without spin–orbit coupling, which would split Cs 5p.", "The remaining notes are on the crystal's structure and ground state.", "The gap in r²SCAN is typically 20 to 30% too narrow, by our tests."], "structure": {"origin_choice": 2, "cell": {"a": 5.591, "b": 6.173, "c": 5.087}, "sites": [["Cs", "2a", 0.25, 0.25, 0.0991], ["N", "2b", 0.25, 0.75, 0.4921], ["O", "2b", 0.25, 0.75, 0.245], ["O", "4e", 0.25, 0.5741, 0.6153]], "relaxed_in": "r²SCAN", "starting_structure": "a calculated one from the Materials Project"}, "values": {"filled_shells": {"Cs 5p": {"electrons_per_atom": 6.0, "centre_eV": -6.14, "lower_mark_eV": -6.9, "upper_mark_eV": -5.9}, "N 2p": {"electrons_per_atom": 1.8, "centre_eV": -7.79, "lower_mark_eV": -8.2, "upper_mark_eV": -6.9}, "O 2p": {"electrons_per_atom": 4.5, "centre_eV": -3.01, "lower_mark_eV": -8.1, "upper_mark_eV": -0.4}}, "shares_within_0.3_eV_of_the_valence_band_top_percent": {"O 2p": 99, "the rest": 1}, "shares_within_0.3_eV_of_the_conduction_band_bottom_percent": {"O 2p": 55, "N 2p": 37, "the rest": 8}, "shares_of_the_highest_filled_state_percent": {"O 2p": 100}, "shares_of_the_lowest_empty_state_percent": {"O 2p": 54, "N 2p": 36, "the rest": 10}}, "ground_state": {"method": "r²SCAN", "program": "our DFT code", "energy_above_hull_meV_per_atom": 0, "magnetic_order": "none"}, "notes_on_the_results": {"notes": ["The highest energy at which Cs 5p holds most of the states is −5.86 eV, and the next band begins 3.50 eV above that."]}, "run_times": {"this_property": ["Our DFT code, r²SCAN single point with density of states (10 atoms, 100 k-points, 990-point k-mesh for the density of states): 11 s on 16 vCPUs (AMD EPYC)."]}}